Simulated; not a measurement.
{"formula": "TiGe2O6", "space_group": "C2/c", "property": "effective masses", "method": {"name": "r²SCAN without spin–orbit coupling or phonons, as the bare bands' conductivity masses, averaged over each edge's carriers at 300 K", "program": "The DFT code and BoltzTraP2 26.3.1"}, "notes": ["A carrier's mass is the harmonic mean over directions.", "The distance to the next band is the least at one k-point, among the states within 0.1 eV of the edge.", "Coordinates of k are in the reciprocal axes of the conventional cell.", "The remaining notes are on the crystal's structure and ground state.", "In a wide-gap oxide of Ti, V, Nb, Ta, Mo or W, the gap in r²SCAN is typically 0 to 15% below the measured edge of absorption, by our tests."], "caution": "Some of these results are doubtful; see the notes after them.", "values": {"electron_mass_mₑ": 3.2, "electron_masses_by_direction_mₑ": {"at 3° from c": 2.9, "along b": 3.2, "at 3° from the normal to the bc plane": 3.4}, "electron_density_of_states_mass_mₑ": 4.0, "effective_density_of_conduction_states_at_300_K_per_cm3": 2e+20, "conduction_bottom_at": "near k = (0, 0.62, 0)", "distance_to_the_next_conduction_band_eV": 0.03, "hole_mass_mₑ": 3.2, "hole_masses_by_direction_mₑ": {"along b": 2.0, "along c": 2.6, "normal to the bc plane": 22}, "hole_density_of_states_mass_mₑ": 4.3, "effective_density_of_valence_states_at_300_K_per_cm3": 2.3e+20, "valence_top_at": "zone-boundary point k = (1, 0, 0)", "distance_to_the_next_valence_band_eV": 0.07}, "structure": {"cell": {"a": 9.968, "b": 8.891, "c": 5.554, "beta": 109.84}, "sites": [["Ti", "4e", 0, 0.102, 0.25], ["Ge", "8f", 0.2049, 0.4139, 0.2571], ["O", "8f", 0.1075, 0.0681, 0.6252], ["O", "8f", 0.1346, 0.4769, 0.9444], ["O", "8f", 0.1418, 0.23, 0.2447]], "relaxed_in": "r²SCAN", "starting_structure": "a calculated one from the Alexandria database"}, "ground_state": {"method": "r²SCAN", "program": "dft", "energy_above_hull_meV_per_atom": 51, "magnetic_order": "none"}, "notes_on_the_results": {"on_the_method": {"known_error": "We have no test on bands as narrow as its electrons' and holes', whose masses depend strongly on the functional, and whose real carriers often hop as small polarons."}}, "run_times": {"this_property": ["r²SCAN single point with band energies, 4 runs (18 atoms, 36 k-points): from 6 s (bands at 76 k-points) to 21 s (bands at 320 k-points) on 16 vCPUs (AMD EPYC), summing to 56 s.", "r²SCAN single point with band energies (18 atoms, 36 k-points, bands at 1 k-point): 5 s on 4 vCPUs (AMD EPYC).", "BoltzTraP2, band interpolation and Boltzmann transport (18 atoms, 10 bands, 332 irreducible k-points): 9 s on 4 vCPUs (AMD EPYC).", "Together these used 16 vCPU-minutes."]}}